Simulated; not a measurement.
{"formula": "Sr2TiO4", "space_group": "I4/mmm", "property": "each d shell's own U and V, and the gap and moments with them", "method": {"name": "linear response for U and V, starting from the crystal as relaxed in r²SCAN", "program": "dft", "settings": {"element": "Ti"}, "run_in": "PBEsol+U+V", "as_run": ["The DFT code calculated U and V by linear response in PBEsol, without spin and with no atom moved, and repeated that until they were self-consistent."], "by_quantity": ["band gap: PBEsol with its own U and V"], "in_general": "U, the repulsion within a d shell, and V, that with the ligands' p shells, come from their occupations' response to shifted levels, self-consistently in PBEsol, on the ground state's structure and magnetic order. A U belongs to its functional and orbitals, here the 2+ ions'. Gaps missed measured ones by 0.7 eV on average. A 3d oxide's valence top can be falsely O p, as in LiCoO₂. The DFT code calculates the states, their responses and each U and V. Our own scripts take means, gaps and orbitals' shares from its outputs, and the middle of any V that it gives only as a range.", "caveats": ["U and V are calculated, but the orbitals on which they act were chosen here partly for giving gaps nearer to some measured ones, perhaps including this crystal's."]}, "notes": ["The DFT code calculated U and V by linear response in PBEsol, without spin and with no atom moved, and repeated that until they were self-consistent."], "values": {"mean_U_by_linear_response_in_eV": 6.02, "mean_V_to_the_ligands_by_linear_response_in_eV": 1.48, "band_gap_by_PBEsol+U+V_in_eV": 3.38, "largest_moment_of_an_atom_by_PBEsol+U+V_in_μB": 0, "d_share_of_the_valence-band_top_by_PBEsol+U+V_in_%": 0}, "structure": {"cell": {"a": 3.889, "c": 12.586}, "sites": [["Sr", "4e", 0, 0, 0.3547], ["Ti", "2a", 0, 0, 0], ["O", "4c", 0, 0.5, 0], ["O", "4e", 0, 0, 0.1578]], "relaxed_in": "r²SCAN", "starting_structure": "a measured one from the Crystallography Open Database"}, "notes_on_the_results": {"notes": ["U: Ti 6.02 eV. V: Ti–O 1.43 eV at 1.94 Å and 1.57 eV at 1.99 Å.", "Raising the d levels of one Ti atom drives electrons out of its shell at 0.331 per eV with the potential held, and at 0.123 once the other electrons have responded. U is roughly the difference of those two rates' reciprocals.", "Occupations of the natural d orbitals, out of 1: Ti, 2.04 electrons, 0.29, 0.27, 0.15 × 3 of each spin.", "Band gap: U and V give 3.38 eV, the same U alone gives 2.89 eV, and plain PBEsol gives 1.99 eV.", "Within 0.3 eV of the k-mesh's band edges, the valence band is 96% O p, and the conduction band 95% Ti d. Here d is counted on the 2+ ions' orbitals."]}, "run_times": {"this_calculation": ["PBEsol+U+V self-consistent Hubbard parameters by DFPT with ground states and bands (7 atoms, 25 k-points, 25-point q-mesh): 2.5 min on 4 vCPUs (Intel Xeon)."]}}